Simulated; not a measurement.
{"material": "amorphous SiO₂/largely crystalline HfO₂ with an oxide layer of 50% Ge and 50% Ho", "family": "dipole layers between amorphous silica and largely crystalline hafnia", "design": {"dopant": "Ho", "codopant": "Ge", "share": 50}, "added_cations_1e14_per_cm2": {"Ge": 3.63, "Ho": 3.63}, "method": "Learned potentials made this structure. NEP89 quenched the two films, and PET-MAD relaxed them, and then, with every mass set to 25 u, melted the middle of the stack at 5000 K, held it at 3200 K for 4.5 ps, cooled it to 1400 K in 9 ps and then to 100 K, and relaxed it. r²SCAN in our DFT code at 500 eV (PAW, Γ point, dipole correction) then relaxed it for up to 12 steps, towards 0.12 eV/Å. Atoms tagged 0 stayed where the potentials put them, and those tagged 2 moved as one body. The undoped stacks' and crystalline oxides' values were calculated beforehand in our DFT code, with the same PAW files. A threshold shift is the vacuum step of a blank, which is the same stack with a layer of HfO₂, less this stack's. The learned potential is poor for open 4f shells, so it melted Y in place of Ho, and only the DFT relaxation tells the two apart. There Ho is trivalent, with its 4f electrons held in the core, so their levels are left out of the gap.", "check_against_measurements": "This method missed its check: for six elements, differences between mean shifts were 0.32 V off, where 0.25 was allowed and predicting no change gives 0.44. That supports a large change's direction, and not its size. The other quantities are unchecked. No measured shift was compared for Ge. No measured shift was compared for Ho.", "limits": "There is no silicon channel, gate metal or fixed charge, and the layer was put at the interface by hand. The potentials have no explicit long-range electrostatics. PET-MAD's energies favour large dipoles more than r²SCAN's do, so it probably exaggerates differences between layers. The slab's free faces can set its gap. The melt's height is fixed by an assumed volume for each oxide, which the added thickness mostly repeats.", "note": "This is one small glass. Its step scatters from glass to glass by 0.6 to 1.2 V, depending on the layer, so only the mean of many is a prediction. A state's shares are as our DFT code divides it among the atoms, and another division would give other shares.", "caution": "Some of these results are doubtful; see the notes after them.", "zero_of_the_shifts": "The blank only adds HfO₂ to HfO₂, which should shift nothing, yet its vacuum step lies 0.26 ± 0.05 V from that of the stack with no layer, for an unknown cause. So the zero of these shifts is unsure by about that much, and those from the blank were mostly more negative than the measured ones. This layer's mean shift is negative from the blank and positive from the stack with no layer, so the calculation doesn't show which way it moves a threshold.", "threshold_shift_of_all_cells_V": {"mean": -0.225, "standard_error": 0.069, "cells": 126, "mean_from_the_stack_with_no_layer": 0.033}, "r2SCAN": {"vacuum_step_hafnia_less_silica_eV": -1.073, "slab_gap_eV": 4.145, "highest_filled_state_shares": {"Si": 0.0, "O": 0.96, "Hf": 0.04, "Ho": 0.0, "Ge": 0.0}, "lowest_empty_state_shares": {"Si": 0.04, "O": 0.62, "Hf": 0.06, "Ho": 0.07, "Ge": 0.22}, "threshold_shift_V": -1.01, "largest_force_left_eV_per_angstrom": 0.217, "dopants": {"Ge": {"effective_coordination_number": 4.05, "oxygen_bond_angstrom": 1.767, "share_of_its_oxygens_on_Si": 0.2, "share_of_its_oxygens_on_Hf": 0.6}, "Ho": {"effective_coordination_number": 5.06, "oxygen_bond_angstrom": 2.228, "share_of_its_oxygens_on_Si": 0.24, "share_of_its_oxygens_on_Hf": 0.65}}, "Si_O_Si_bridges": 43, "oxygens_on_one_Si": 10, "O_O_bonds": 0}, "structure_from_the_learned_potentials": {"cell_angstrom": [10.5, 10.5, 29.0], "elements": "Si Si Si O O Si O Si O O O O O Si O Si O Si O O O Si O O Si O O O O O Si Si Si O Si Si O Si O O O O Si O Si O O O O O Si Si O O O Si Si O O O Si O O Si O O O O O O O O Hf O O O Hf O O O O O O O O O O O Hf Hf O O O O Hf O Hf Hf Hf Hf Hf O O O O Hf O Hf O Hf Hf O O O O Hf O O Hf O Hf Hf Hf O O Hf Hf O Hf Hf O O O O Hf O O O O O O O O O O Ho O O O O O O O Ge Ge Ge O O O O O O Ge Ho Ho Ho", "tags": "1000001001111010101000100000111111001100000110100011111111101111011010001222122122122221111112211121212112121222112111222112211122122121112212211111111111111111111111", "positions_angstrom": [[4.05, 6.454, 11.943], [4.351, 6.326, 8.759], [2.448, 8.462, 7.91], [2.838, 4.144, 6.07], [7.627, 9.33, 5.212], [5.653, 1.527, 7.659], [4.922, 0.961, 8.957], [7.677, 0.293, 5.907], [6.146, 0.677, 6.34], [1.016, 3.979, 12.49], [3.31, 5.036, 12.301], [4.03, 6.443, 10.327], [3.205, 7.835, 12.363], [7.079, 5.138, 6.012], [8.047, 9.326, 14.702], [1.261, 4.443, 6.32], [2.37, 3.646, 10.233], [0.442, 7.311, 6.261], [5.708, 9.462, 10.259], [1.574, 8.473, 6.526], [0.241, 3.421, 5.519], [9.214, 2.897, 5.835], [8.958, 5.161, 11.815], [8.537, 1.519, 5.176], [8.112, 7.9, 5.842], [5.745, 7.101, 8.6], [7.882, 7.853, 7.463], [10.353, 6.924, 7.711], [10.33, 3.35, 10.038], [6.866, 1.112, 15.077], [0.342, 7.16, 9.295], [8.004, 0.113, 15.701], [8.678, 6.662, 11.272], [0.972, 5.817, 9.956], [7.291, 6.694, 8.452], [4.309, 4.074, 6.748], [6.122, 1.316, 11.609], [8.654, 8.939, 13.214], [3.362, 9.729, 8.258], [4.557, 2.524, 7.061], [8.149, 4.062, 5.451], [8.451, 0.153, 7.324], [8.473, 1.536, 8.193], [9.818, 7.551, 10.498], [4.34, 10.107, 9.532], [7.405, 5.312, 7.604], [1.427, 8.346, 9.178], [3.285, 7.091, 7.824], [7.002, 2.208, 8.263], [9.685, 7.836, 5.408], [6.268, 10.228, 11.619], [9.885, 2.004, 10.818], [7.688, 6.48, 9.998], [7.414, 6.655, 17.828], [8.929, 2.375, 12.073], [1.619, 1.137, 12.763], [3.522, 9.419, 12.249], [9.08, 1.182, 9.67], [2.391, 10.208, 13.129], [4.376, 4.826, 8.183], [2.488, 3.74, 11.844], [4.468, 3.76, 14.276], [4.353, 4.903, 16.442], [1.035, 4.269, 9.517], [0.984, 4.418, 7.939], [3.307, 10.074, 10.779], [5.036, 9.845, 12.769], [9.368, 2.627, 7.433], [7.752, 9.829, 12.145], [7.318, 6.586, 5.278], [1.026, 5.926, 5.682], [5.529, 4.662, 5.823], [1.164, 9.972, 19.695], [3.727, 6.438, 22.002], [6.214, 1.191, 23.761], [3.727, 9.937, 22.003], [8.367, 4.921, 17.869], [6.257, 6.438, 21.804], [1.01, 6.434, 21.825], [7.299, 4.644, 16.138], [6.214, 4.689, 23.758], [3.415, 1.184, 23.822], [10.453, 2.634, 17.912], [8.654, 8.185, 23.824], [0.969, 4.684, 23.781], [6.214, 8.194, 23.754], [8.984, 2.931, 22.009], [2.913, 2.236, 12.463], [6.116, 9.975, 19.641], [6.296, 6.75, 19.575], [2.257, 4.54, 19.839], [4.673, 6.832, 18.151], [5.386, 6.489, 12.801], [6.256, 9.945, 21.8], [2.266, 6.435, 23.404], [4.222, 1.923, 15.909], [0.828, 6.145, 19.653], [3.767, 4.838, 18.501], [10.102, 1.182, 22.304], [0.719, 1.889, 16.058], [7.507, 9.936, 23.389], [7.388, 4.79, 19.596], [1.011, 9.936, 21.823], [7.783, 2.811, 18.027], [4.986, 4.81, 20.099], [2.266, 2.933, 23.404], [2.66, 9.081, 18.727], [10.099, 4.682, 22.307], [10.313, 8.173, 16.16], [7.507, 6.435, 23.391], [2.266, 9.935, 23.405], [8.984, 9.933, 22.007], [7.799, 10.168, 17.273], [5.057, 1.249, 20.215], [6.259, 2.934, 21.801], [1.079, 2.904, 19.655], [7.549, 1.039, 19.753], [5.056, 10.351, 17.962], [7.507, 2.932, 23.39], [3.414, 8.185, 23.82], [4.845, 4.687, 22.285], [6.433, 2.855, 19.745], [1.066, 8.202, 14.822], [1.011, 2.929, 21.822], [3.73, 2.936, 22.005], [9.038, 1.128, 18.397], [3.635, 1.195, 17.906], [5.053, 8.28, 20.231], [4.844, 8.189, 22.283], [4.847, 1.187, 22.284], [7.504, 8.442, 19.612], [0.97, 8.186, 23.781], [8.653, 4.682, 23.822], [2.246, 6.374, 18.189], [10.1, 8.185, 22.306], [10.251, 4.505, 20.186], [9.992, 6.081, 18.132], [9.341, 1.067, 16.03], [0.971, 1.186, 23.781], [8.657, 1.181, 23.823], [5.061, 2.922, 18.255], [8.984, 6.434, 22.012], [3.413, 4.686, 23.819], [0.146, 8.088, 20.037], [2.304, 1.245, 19.497], [5.349, 1.893, 13.469], [10.294, 10.056, 18.294], [1.059, 6.325, 14.217], [6.905, 3.738, 13.483], [0.671, 1.183, 11.439], [2.827, 8.103, 15.985], [10.252, 9.02, 13.401], [10.291, 1.251, 20.167], [3.199, 7.795, 17.659], [0.706, 4.674, 14.059], [8.542, 3.848, 12.905], [2.013, 0.684, 16.74], [1.668, 3.724, 15.259], [9.574, 4.117, 14.357], [2.638, 3.239, 17.54], [0.843, 1.478, 14.102], [8.263, 7.438, 12.649], [3.423, 3.547, 15.777], [6.335, 2.761, 16.43], [9.102, 8.182, 18.001], [5.837, 5.432, 14.608]]}, "structure_after_r2SCAN": {"cell_angstrom": [10.5, 10.5, 29.0], "elements": "Si Si Si O O Si O Si O O O O O Si O Si O Si O O O Si O O Si O O O O O Si Si Si O Si Si O Si O O O O Si O Si O O O O O Si Si O O O Si Si O O O Si O O Si O O O O O O O O Hf O O O Hf O O O O O O O O O O O Hf Hf O O O O Hf O Hf Hf Hf Hf Hf O O O O Hf O Hf O Hf Hf O O O O Hf O O Hf O Hf Hf Hf O O Hf Hf O Hf Hf O O O O Hf O O O O O O O O O O Ho O O O O O O O Ge Ge Ge O O O O O O Ge Ho Ho Ho", "tags": "1000001001111010101000100000111111001100000110100011111111101111011010001222122122122221111112211121212112121222112111222112211122122121112212211111111111111111111111", "positions_angstrom": [[3.954, 6.572, 11.931], [4.351, 6.326, 8.759], [2.448, 8.462, 7.91], [2.838, 4.144, 6.07], [7.627, 9.33, 5.212], [5.653, 1.527, 7.659], [4.882, 0.994, 8.931], [7.677, 0.293, 5.907], [6.146, 0.677, 6.34], [0.843, 4.159, 12.461], [3.249, 5.126, 12.41], [3.999, 6.396, 10.329], [3.087, 7.96, 12.201], [7.079, 5.138, 6.012], [7.61, 9.502, 14.501], [1.261, 4.443, 6.32], [2.285, 3.762, 10.287], [0.442, 7.311, 6.261], [5.546, 9.411, 10.206], [1.574, 8.473, 6.526], [0.241, 3.421, 5.519], [9.214, 2.897, 5.835], [8.965, 5.306, 11.814], [8.537, 1.519, 5.176], [8.112, 7.9, 5.842], [5.745, 7.101, 8.6], [7.882, 7.853, 7.463], [10.353, 6.924, 7.711], [10.23, 3.43, 10.018], [6.376, 1.344, 14.625], [0.3, 7.226, 9.29], [7.471, 0.367, 15.368], [8.646, 6.786, 11.248], [0.873, 5.874, 9.962], [7.291, 6.694, 8.452], [4.309, 4.074, 6.748], [6.01, 1.345, 11.301], [8.395, 9.095, 13.111], [3.362, 9.729, 8.258], [4.557, 2.524, 7.061], [8.149, 4.062, 5.451], [8.451, 0.153, 7.324], [8.473, 1.536, 8.193], [9.771, 7.683, 10.464], [4.252, 10.176, 9.522], [7.405, 5.312, 7.604], [1.424, 8.37, 9.171], [3.285, 7.091, 7.824], [7.002, 2.208, 8.263], [9.685, 7.836, 5.408], [6.111, 10.274, 11.502], [9.762, 2.107, 10.824], [7.687, 6.497, 9.983], [6.536, 6.726, 17.543], [8.717, 2.522, 11.997], [1.481, 1.252, 12.81], [3.384, 9.552, 12.19], [9.054, 1.205, 9.673], [2.27, 10.332, 13.077], [4.376, 4.826, 8.183], [2.324, 3.897, 11.897], [4.316, 3.618, 14.537], [3.451, 5.159, 16.281], [0.952, 4.329, 9.521], [0.984, 4.418, 7.939], [3.194, 10.264, 10.738], [4.913, 9.96, 12.671], [9.368, 2.627, 7.433], [7.615, 9.919, 11.942], [7.318, 6.586, 5.278], [1.026, 5.926, 5.682], [5.529, 4.662, 5.823], [0.215, 10.171, 19.51], [2.742, 6.627, 21.803], [5.229, 1.381, 23.562], [2.742, 10.127, 21.805], [7.546, 5.025, 17.73], [5.272, 6.628, 21.606], [0.024, 6.623, 21.627], [6.622, 4.512, 15.972], [5.228, 4.878, 23.56], [2.43, 1.373, 23.623], [9.615, 2.829, 17.745], [7.669, 8.375, 23.626], [-0.016, 4.874, 23.583], [5.229, 8.384, 23.556], [7.999, 3.12, 21.811], [2.756, 2.4, 12.515], [5.237, 10.113, 19.483], [5.422, 6.896, 19.369], [1.329, 4.781, 19.698], [3.85, 7.002, 18.004], [5.232, 6.654, 12.861], [5.271, 10.134, 21.602], [1.281, 6.624, 23.206], [3.369, 1.936, 16.026], [-0.091, 6.361, 19.475], [2.831, 5.048, 18.348], [9.116, 1.372, 22.106], [0.141, 2.066, 16.008], [6.522, 10.125, 23.19], [6.494, 4.983, 19.438], [0.026, 10.125, 21.625], [6.969, 2.983, 17.941], [4.059, 4.996, 19.918], [1.281, 3.123, 23.206], [1.787, 9.221, 18.784], [9.114, 4.872, 22.108], [9.636, 8.243, 16.044], [6.522, 6.625, 23.193], [1.281, 10.124, 23.207], [7.998, 10.123, 21.809], [6.959, 10.598, 16.906], [4.079, 1.432, 19.966], [5.274, 3.123, 21.603], [0.215, 3.112, 19.486], [6.627, 1.185, 19.552], [4.168, 10.413, 17.828], [6.522, 3.121, 23.192], [2.429, 8.374, 23.622], [3.86, 4.877, 22.087], [5.578, 3.054, 19.566], [0.52, 8.357, 14.844], [0.026, 3.118, 21.624], [2.744, 3.126, 21.807], [8.194, 1.325, 18.239], [2.844, 1.368, 18.034], [4.171, 8.429, 20.052], [3.859, 8.378, 22.084], [3.861, 1.377, 22.086], [6.601, 8.603, 19.281], [-0.015, 8.376, 23.583], [7.668, 4.871, 23.624], [1.398, 6.632, 18.07], [9.115, 8.375, 22.108], [9.312, 4.7, 19.973], [9.121, 6.272, 17.932], [8.808, 1.248, 15.717], [-0.015, 1.376, 23.583], [7.671, 1.371, 23.625], [4.291, 3.129, 18.062], [7.999, 6.624, 21.814], [2.428, 4.876, 23.621], [-0.839, 8.272, 19.843], [1.375, 1.428, 19.531], [5.222, 2.239, 12.995], [9.321, 10.179, 18.121], [0.649, 6.52, 14.112], [6.547, 4.005, 13.096], [0.538, 1.326, 11.488], [2.198, 8.44, 15.99], [9.961, 9.309, 13.369], [9.344, 1.447, 19.977], [2.43, 8.053, 17.657], [0.309, 4.865, 13.96], [8.242, 4.018, 12.763], [1.135, 0.776, 16.959], [1.171, 3.879, 15.178], [9.203, 4.224, 14.264], [1.802, 3.36, 17.546], [0.694, 1.552, 14.143], [8.146, 7.564, 12.58], [2.858, 3.603, 15.739], [5.58, 2.581, 16.28], [8.231, 8.302, 17.731], [5.259, 5.529, 14.7]]}, "notes_on_the_results": {"known_limit": "Where our DFT code holds a lanthanide's 4f shell in the core, it uses pslibrary's PAW files with an added f projector. That projector was set by agreement with VASP, so a repeat in VASP isn't wholly independent. "}, "run_times": ["melt and quench of 2 cells with the learned potential PET-MAD, 64 runs (166 atoms): 2,345 to 5,804 s each on 4 vCPUs (AMD EPYC, Intel Xeon).", "r²SCAN relaxation in our DFT code, 127 runs (166 atoms): 104 to 1,293 s each on 16 vCPUs (AMD EPYC, Intel Xeon).", "HSE06 single point in our DFT code, 4 runs (166 atoms): 643 to 992 s each on 16 vCPUs (AMD EPYC)."]}